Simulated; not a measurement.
{"material": "amorphous Ga₀.₇Zr₀.₃O₁.₆₅ on 4H-SiC", "family": "amorphous insulators on GaN and silicon carbide", "design": {"channel": "4H-SiC", "host": "Ga", "guest": "Zr", "share": 0.3, "nitrogen": 0}, "what": "one cell of amorphous Ga₀.₇Zr₀.₃O₁.₆₅", "formula": "Ga30Zr13O71", "method": "Quenched from the melt with the learned potential PET-MAD, which also gave the vibrations, and relaxed with its cell in r²SCAN (our DFT code). The gap with vibrations is from one snapshot, so its difference from the gap at rest is noisy. A gap is at Γ. It passes over one filled level for every 20 anions, and up to as many empty ones that are spread over fewer than ten atoms. The optical permittivity is from r²SCAN in VASP.", "check_against_measurements": {"summary": "Barriers for holes were compared with 18 photoemission values from three groups, mostly of simple oxides on GaN. A change of insulator within one group's values was 0.63 eV off, against 1.03 eV for predicting no change, but among the metal oxides alone it was hardly better than predicting no change. Barriers for electrons failed the same check (1.6 eV off, no better than no change), and oxynitrides, the interface's own dipole and the other properties are unchecked.", "properties": {"barrier for holes": {"bar": "missed, with an error in a change of 0.63 eV, where 0.5 was allowed and predicting no change gives 1.03", "least_change_taken_as_resolved": "0.65 eV"}}, "failed": {"barrier for electrons": "an error in a change of 1.63 eV, against a bar of 0.50 and 1.60 for predicting no change"}}, "known_limit": "Against 12 measured cases on GaN and SiC, ten of this method's conduction edges were within about 0.8 eV, as often high as low. MgO's was about 3 eV too low, and that of an oxide of Al and Ti 1.5 eV too high. So a change in the barrier for electrons between insulators was no better than predicting none.", "caveats": ["By our own rule, a cell is partly crystallised if its cations' strongest Bragg peak is over half a perfect crystal's. Glassy ones have 0.15 to 0.4 of it, and some lie between.", "The hybrid's gaps of these glasses can miss those of real films by about 2 eV either way. Silica's is 9.9 eV against a measured 8.9 (Afanas'ev and Stesmans, 2000), and MgO's barriers on GaN are 2.3 eV for holes and 0.1 for electrons, against a measured 1.2 and 2.8 (Supardan and colleagues, 2019)."], "quench_ps": 13.8, "partly_crystallised": false, "density_g_cm3": 4.81, "optical_permittivity_zz": 3.569, "gap_ev": {"r2scan": 3.469, "hse06": 4.586, "dielectric_dependent_pbe0": 5.627, "dielectric_dependent_pbe0_with_vibrations": 5.392}, "cations": {"Ga": {"anions_around": 4.333, "median_bond_angstrom": 1.873}, "Zr": {"anions_around": 6.231, "median_bond_angstrom": 2.151}}, "largest_force_left_ev_angstrom": 0.044, "structure_from_learned_potential": {"lattice_angstrom": [[11.535, 0.0, 0.0], [0.0, 11.535, 0.0], [0.0, 0.0, 11.535]], "sites_fractional": [["O", 0.1097, 0.756, 0.1591], ["O", 0.5827, 0.9765, 0.0288], ["O", 0.9907, 0.7474, 0.4855], ["O", 0.6392, 0.3789, 0.628], ["Ga", 0.2887, 0.3117, 0.7046], ["Ga", 0.1485, 0.5257, 0.5757], ["Ga", 0.6101, 0.0991, 0.121], ["Ga", 0.312, 0.6495, 0.4463], ["O", 0.6947, 0.8386, 0.7257], ["O", 0.9024, 0.711, 0.268], ["O", 0.377, 0.3541, 0.3989], ["Ga", 0.6863, 0.2143, 0.8792], ["O", 0.2861, 0.0851, 0.4515], ["O", 0.2465, 0.8892, 0.8545], ["O", 0.1108, 0.3135, 0.3985], ["Zr", 0.3028, 0.419, 0.0068], ["Ga", 0.0047, 0.6167, 0.8049], ["O", 0.7964, 0.6526, 0.06], ["O", 0.2251, 0.6735, 0.5906], ["Ga", 0.2504, 0.7752, 0.7263], ["O", 0.9644, 0.158, 0.3432], ["Ga", 0.5172, 0.8307, 0.6992], ["O", 0.1762, 0.0028, 0.2046], ["Ga", 0.7293, 0.6786, 0.7188], ["O", 0.9808, 0.4627, 0.8397], ["O", 0.203, 0.531, 0.4251], ["Ga", 0.6869, 0.6006, 0.1598], ["O", 0.7894, 0.4933, 0.2341], ["O", 0.4035, 0.7284, 0.7557], ["O", 0.2361, 0.2123, 0.2386], ["O", 0.1312, 0.7099, 0.815], ["O", 0.0004, 0.6366, 0.9926], ["O", 0.9116, 0.3938, 0.0354], ["Ga", 0.002, 0.3522, 0.7268], ["O", 0.084, 0.1142, 0.5531], ["O", 0.2517, 0.7806, 0.3822], ["O", 0.1315, 0.3477, 0.017], ["O", 0.2803, 0.1483, 0.7154], ["O", 0.9672, 0.1372, 0.0907], ["Ga", 0.1756, 0.4249, 0.3027], ["Zr", 0.9211, 0.7784, 0.1002], ["Ga", 0.8803, 0.0875, 0.2289], ["O", 0.6691, 0.2256, 0.0409], ["Zr", 0.1836, 0.7414, 0.9962], ["O", 0.4118, 0.3979, 0.6547], ["O", 0.9948, 0.9716, 0.7441], ["O", 0.925, 0.2882, 0.599], ["O", 0.7453, 0.0736, 0.8557], ["Ga", 0.136, 0.8169, 0.5015], ["O", 0.4959, 0.955, 0.7898], ["Zr", 0.6256, 0.6817, 0.4321], ["Ga", 0.9094, 0.8558, 0.3817], ["Zr", 0.5545, 0.4075, 0.7785], ["O", 0.9426, 0.494, 0.4291], ["O", 0.6432, 0.503, 0.4313], ["O", 0.5813, 0.3579, 0.2425], ["O", 0.7285, 0.3752, 0.8559], ["Ga", 0.9294, 0.5561, 0.2819], ["Ga", 0.5913, 0.3585, 0.0842], ["O", 0.9095, 0.9279, 0.2286], ["Zr", 0.4991, 0.4158, 0.4967], ["Ga", 0.0588, 0.4909, 0.0501], ["O", 0.7967, 0.3001, 0.4144], ["Ga", 0.9118, 0.6151, 0.5291], ["O", 0.7208, 0.1036, 0.2426], ["O", 0.2143, 0.8955, 0.619], ["O", 0.8213, 0.8762, 0.9995], ["Zr", 0.9353, 0.0902, 0.6372], ["O", 0.1556, 0.3896, 0.6625], ["O", 0.291, 0.4316, 0.1918], ["O", 0.14, 0.0998, 0.9344], ["Ga", 0.2879, 0.1497, 0.8838], ["Ga", 0.7181, 0.2605, 0.5546], ["O", 0.2108, 0.567, 0.0049], ["O", 0.5396, 0.2496, 0.8298], ["Ga", 0.2303, 0.0562, 0.5939], ["O", 0.3726, 0.0723, 0.9852], ["O", 0.9759, 0.2255, 0.8203], ["O", 0.5852, 0.2558, 0.4533], ["O", 0.4372, 0.3208, 0.0686], ["Ga", 0.9988, 0.259, 0.9774], ["Ga", 0.9562, 0.3093, 0.4365], ["Zr", 0.8154, 0.5053, 0.9438], ["Ga", 0.4933, 0.6487, 0.874], ["Ga", 0.0923, 0.0362, 0.0772], ["Ga", 0.5986, 0.1302, 0.3555], ["O", 0.7538, 0.118, 0.6126], ["O", 0.6463, 0.4982, 0.0372], ["O", 0.7624, 0.6441, 0.5684], ["Zr", 0.7068, 0.9372, 0.5455], ["Ga", 0.7067, 0.3981, 0.3298], ["O", 0.7489, 0.8192, 0.4185], ["O", 0.2959, 0.3082, 0.8647], ["Ga", 0.099, 0.96, 0.8546], ["O", 0.0097, 0.5667, 0.6441], ["O", 0.0572, 0.4941, 0.2124], ["O", 0.594, 0.0135, 0.454], ["O", 0.4961, 0.1309, 0.2314], ["O", 0.3403, 0.7871, 0.038], ["Ga", 0.1637, 0.8558, 0.2666], ["Zr", 0.6948, 0.9169, 0.9009], ["O", 0.5601, 0.804, 0.5509], ["O", 0.5628, 0.7776, 0.9301], ["O", 0.4554, 0.5984, 0.47], ["Zr", 0.1468, 0.1237, 0.358], ["O", 0.0576, 0.8929, 0.9984], ["O", 0.8458, 0.6439, 0.8177], ["Zr", 0.4236, 0.9146, 0.9485], ["Zr", 0.3894, 0.281, 0.2422], ["O", 0.4328, 0.5051, 0.9], ["O", 0.6043, 0.6792, 0.2631], ["O", 0.0802, 0.9239, 0.39], ["O", 0.8811, 0.9658, 0.5168], ["O", 0.61, 0.5895, 0.7741]]}, "structure_after_r2scan": {"lattice_angstrom": [[11.591, -0.171, 0.098], [-0.171, 11.281, -0.215], [0.098, -0.215, 11.66]], "sites_fractional": [["O", 0.1368, 0.7646, 0.1539], ["O", 0.5843, 0.9821, 0.0128], ["O", 0.9885, 0.7447, 0.4915], ["O", 0.6339, 0.3769, 0.6303], ["Ga", 0.2851, 0.3152, 0.7106], ["Ga", 0.1455, 0.5142, 0.5644], ["Ga", 0.6088, 0.1021, 0.1162], ["Ga", 0.3132, 0.6469, 0.4439], ["O", 0.711, 0.8475, 0.7234], ["O", 0.9241, 0.7115, 0.267], ["O", 0.3809, 0.3524, 0.3982], ["Ga", 0.688, 0.2199, 0.876], ["O", 0.2777, 0.0888, 0.4531], ["O", 0.2436, 0.8957, 0.8535], ["O", 0.1033, 0.3185, 0.418], ["Zr", 0.3063, 0.4208, 0.0126], ["Ga", 0.0014, 0.6177, 0.7924], ["O", 0.798, 0.659, 0.0666], ["O", 0.2198, 0.6707, 0.5856], ["Ga", 0.2494, 0.7772, 0.7214], ["O", 0.9591, 0.1591, 0.3445], ["Ga", 0.528, 0.8238, 0.7105], ["O", 0.1738, 0.014, 0.2121], ["Ga", 0.7281, 0.6791, 0.7248], ["O", 0.982, 0.4667, 0.8403], ["O", 0.2042, 0.5253, 0.4175], ["Ga", 0.691, 0.6001, 0.1664], ["O", 0.7904, 0.4932, 0.2371], ["O", 0.3972, 0.726, 0.7468], ["O", 0.2221, 0.2351, 0.2527], ["O", 0.1281, 0.7112, 0.8132], ["O", 0.0044, 0.6383, 0.0033], ["O", 0.914, 0.3906, 0.0302], ["Ga", 0.0015, 0.3536, 0.7255], ["O", 0.0783, 0.1153, 0.5627], ["O", 0.2543, 0.7804, 0.3838], ["O", 0.1337, 0.3431, 0.0188], ["O", 0.2756, 0.1483, 0.7178], ["O", 0.9661, 0.1356, 0.0925], ["Ga", 0.1748, 0.4072, 0.2975], ["Zr", 0.9265, 0.7838, 0.1026], ["Ga", 0.8763, 0.0879, 0.2273], ["O", 0.6708, 0.2285, 0.0372], ["Zr", 0.1878, 0.7396, 0.9894], ["O", 0.4108, 0.4003, 0.661], ["O", 0.9872, 0.968, 0.7519], ["O", 0.9182, 0.2879, 0.6026], ["O", 0.7604, 0.0833, 0.8518], ["Ga", 0.1355, 0.8103, 0.5013], ["O", 0.4823, 0.9671, 0.7695], ["Zr", 0.6272, 0.677, 0.4376], ["Ga", 0.915, 0.8539, 0.3856], ["Zr", 0.5527, 0.4116, 0.7824], ["O", 0.935, 0.4902, 0.426], ["O", 0.6421, 0.4969, 0.4348], ["O", 0.5809, 0.3553, 0.2415], ["O", 0.7309, 0.3829, 0.8527], ["Ga", 0.9353, 0.5526, 0.282], ["Ga", 0.5904, 0.3594, 0.0839], ["O", 0.9099, 0.9282, 0.2331], ["Zr", 0.4969, 0.4135, 0.5033], ["Ga", 0.0603, 0.4883, 0.0517], ["O", 0.788, 0.2947, 0.4168], ["Ga", 0.9069, 0.6109, 0.5321], ["O", 0.7175, 0.1055, 0.2346], ["O", 0.2067, 0.896, 0.6208], ["O", 0.8271, 0.8833, 0.0052], ["Zr", 0.9303, 0.0915, 0.6506], ["O", 0.1562, 0.3905, 0.6656], ["O", 0.2986, 0.4372, 0.1928], ["O", 0.1353, 0.1041, 0.9391], ["Ga", 0.2846, 0.1498, 0.883], ["Ga", 0.7071, 0.2544, 0.5543], ["O", 0.2094, 0.5651, 0.0025], ["O", 0.5419, 0.2494, 0.8324], ["Ga", 0.2234, 0.0569, 0.5949], ["O", 0.3661, 0.0758, 0.9851], ["O", 0.9806, 0.2225, 0.8149], ["O", 0.5759, 0.2467, 0.4551], ["O", 0.4376, 0.3175, 0.0692], ["Ga", 0.0031, 0.2506, 0.9738], ["Ga", 0.9459, 0.3098, 0.4422], ["Zr", 0.8215, 0.5079, 0.9476], ["Ga", 0.4686, 0.6611, 0.8799], ["Ga", 0.0945, 0.0398, 0.0835], ["Ga", 0.5935, 0.1225, 0.3501], ["O", 0.747, 0.116, 0.6168], ["O", 0.6505, 0.4995, 0.0399], ["O", 0.7601, 0.6377, 0.5755], ["Zr", 0.7078, 0.9377, 0.5446], ["Ga", 0.7066, 0.3931, 0.3298], ["O", 0.757, 0.8085, 0.4215], ["O", 0.2992, 0.3106, 0.8672], ["Ga", 0.0936, 0.958, 0.8567], ["O", 0.0066, 0.5557, 0.6378], ["O", 0.0592, 0.4821, 0.213], ["O", 0.6044, 0.0015, 0.4394], ["O", 0.4918, 0.1258, 0.2275], ["O", 0.3633, 0.7584, 0.9849], ["Ga", 0.1738, 0.862, 0.2722], ["Zr", 0.7133, 0.9231, 0.8987], ["O", 0.5685, 0.8012, 0.5596], ["O", 0.5679, 0.7951, 0.8868], ["O", 0.4537, 0.5965, 0.4735], ["Zr", 0.1377, 0.1294, 0.3702], ["O", 0.0605, 0.8916, 0.0012], ["O", 0.8461, 0.6469, 0.8205], ["Zr", 0.427, 0.926, 0.924], ["Zr", 0.3905, 0.2827, 0.2409], ["O", 0.434, 0.5064, 0.9083], ["O", 0.6041, 0.6749, 0.2702], ["O", 0.0816, 0.9213, 0.3934], ["O", 0.8827, 0.9676, 0.5212], ["O", 0.6002, 0.5953, 0.7744]]}, "run_times": ["r²SCAN and HSE06 on the channel's crystal in our DFT code (8 atoms): 8 s on 16 vCPUs (Intel Xeon).", "melt, quench and vibrations of the glass with PET-MAD, 6 runs (114 atoms): 2,698 to 2,878 s each on 4 vCPUs (AMD EPYC).", "r²SCAN relaxation of the glass in our DFT code, 6 runs (114 atoms): 90 to 799 s each on 16 vCPUs (AMD EPYC, Intel Xeon).", "levels of the glass in our DFT code, once with HSE06 and twice with dielectric-dependent PBE0, 6 runs (114 atoms): 331 to 737 s each on 16 vCPUs (AMD EPYC, Intel Xeon).", "melt and quench of the insulator on the channel with PET-MAD, 10 runs (286 atoms): 660 to 1,537 s each on 16 vCPUs (AMD EPYC, Intel Xeon).", "r²SCAN relaxation of the stack in our DFT code, 10 runs (382 atoms): 188 to 759 s each on 16 vCPUs (AMD EPYC, Intel Xeon)."]}